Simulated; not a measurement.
{"material": "Pm-3m FeRh(100) on F-43m GaN(100)", "family": "metals on semiconductors and insulators", "design": {"substrate": "GaN F-43m", "film": "FeRh", "fit": 1}, "method": "One abrupt interface between two stoichiometric slabs in vacuum, at 0 K, with the film strained to the substrate. Indices are on the axes of each space group's standard setting. Each crystal was relaxed beforehand in r²SCAN+rVV10 in VASP. The learned potential PET-MAD ranked its faces and endings, and with D3 chose the arrangement, and but for magnetic metals and some other magnets set the film's thinning and inner displacements and each slab's far face, which DFT holds as they are. r²SCAN+rVV10 in our DFT code (PAW, 480 eV, dipole correction) relaxed up to 6 Å on each side of the interface, and the same atoms of each slab alone, for up to three pairs of endings. The values are those of the pair with the highest work of separation less the cost of its two cuts, which is the potential's less what the bare slabs gain in DFT. Band edges are those of the unstrained bulk crystals in HSE06, plus any spin–orbit shift from r²SCAN in VASP, lined up by the atoms' potentials in each slab's middle, and followed to the interface along any field there.", "check_against_measurements": {"summary": "The barriers were compared with published measurements on 249 pairs, whatever face was measured and with a pair's two barriers related by its measured gap, and were 0.45 eV off for electrons and 0.53 for holes (root mean square), with the largest misses on wide gaps. Their differences between two substrates under one metal beat predicting none, though for electrons only narrowly without the gaps of over 5 eV, but those between two metals on one substrate didn't: they were 0.44 eV off against 0.38, though 70% of those measured at 0.2 eV or more had the right sign. The works were compared with those of 62 pairs, mostly from liquid drops on ceramics or glass and then raised by 28% (the median by which the solid metals' calculated surface energies exceed their liquids' measured surface tensions), and were 0.76 J/m² too high on average, most of all on nitrides, SiC and diamond, and their differences were worse than predicting none (1.04 against 0.54 J/m²). The dipole is unchecked. Where two metals' barriers were calculated to differ by 0.65 eV or more, the measured difference was typically a third of that, so a ranking of metals is the calculation's, and may not hold in real contacts. The 25 electron barriers that were calculated at 0.6 eV or less, with 1.5 eV or more for holes, were 0.5 eV too low on average. About a fifth of the library was added after this comparison: most of its magnets, ordered alloys and semimetals, every crystal of over 24 atoms, and those with Pr, Nd or a noble gas. Eleven electron barriers with those metals, seven of them Cr's, were then 0.77 eV off, or 0.43 without Cr on BN, which was 2.2 eV too low. Three more were stopped unfinished.", "properties": {"electron barrier": {"bar": "missed, with an error in a change of substrate of 0.63 eV, against a bar of 0.40 and 1.31 for predicting no change", "least_change_taken_as_resolved": "0.65 eV"}, "hole barrier": {"bar": "missed, with an error in a change of substrate of 0.80 eV, against a bar of 0.40 and 1.71 for predicting no change", "least_change_taken_as_resolved": "0.8 eV"}}, "failed": {"a barrier's change between two metals on one substrate": "an error of 0.44 eV, against a bar of 0.40 and 0.38 for predicting no change", "work of separation": "an error in a change of 1.04 J/m², against a bar of 0.45 and 0.54 for predicting no change"}}, "known_limit": "Against measurements of liquid metals on crystals with a gap, this method's works of separation did worse than predicting no change. They are those of ideal, clean faces, and can be many times the measured ones, above all on diamond, SiC and nitrides. Our DFT code often warns that a k-mesh, which is shifted off Γ, lacks the crystal's symmetry. For 107 bulk crystals with that warning, the HSE06 gaps were within 0.1 eV of VASP's. Its effect on the slabs is untested.", "warnings": ["r²SCAN often makes a magnetic metal's moments too large, as it may FeRh's.", "Nothing tests how far the two crystals would react in time, or whether this interface could be grown. Other faces, endings or oxygen contents can give very different values."], "caution": "Some of these results are doubtful; see the notes after them.", "substrate": {"formula": "GaN", "space_group": "F-43m", "lattice_lengths_A": [4.497, 4.497, 4.497], "face": "(100)", "cells_in_the_ending": 2, "outer_planes_before_relaxing": "N, Ga₂ at 1.1 Å, N₂ at 2.2 Å", "on_the_relaxed_bare_face": "each element's outermost atom lies at a depth of 0.0 Å for N and 1.2 Å for Ga", "hse06_gap_eV": 3.0, "r2scan_rvv10_gap_without_spin_orbit_coupling_eV": 2.14, "spin_orbit_coupling_included": true, "bare_ionisation_energy_eV": 9.23, "bare_electron_affinity_eV": 6.23}, "film": {"formula": "FeRh", "space_group": "Pm-3m", "lattice_lengths_A": [2.984, 2.984, 2.984], "face": "(100)", "cells_in_the_ending": 1, "outer_planes_before_relaxing": "Fe, Rh at 1.5 Å, Fe at 3.0 Å", "on_the_relaxed_bare_face": "each element's outermost atom lies at a depth of 0.0 Å for Fe and 1.6 Å for Rh", "note": "The lattice lengths are the unstrained crystal's, and the bare levels the strained film's.", "bare_work_function_eV": 3.76}, "fit": "5 cells of FeRh(100) on 4 of GaN(100), with [02-1] along [01-1], in 40.4 Å² and 112 atoms; the film is strained by −4.7% and −4.7% in the plane and +5.2% along its normal", "values": {"electron_barrier_eV": 1.12, "hole_barrier_eV": 1.89, "work_of_separation_J_per_m2": 4.41, "shortest_distance_across_A": 1.9, "interface_dipole_eV": -3.58}, "standard_errors": {}, "definitions": {"electron_barrier_eV": "The substrate's conduction edge less the Fermi level.", "hole_barrier_eV": "The Fermi level less the substrate's valence edge.", "work_of_separation_J_per_m2": "The energy to part the interface into two relaxed slabs, with the film still strained.", "shortest_distance_across_A": "The shortest distance between an atom of the substrate and one of the film.", "interface_dipole_eV": "How far joining raises the film's levels against the substrate's, from where a common vacuum level puts them."}, "search": ["the learned potential PET-MAD, with D3's dispersion, relaxed 32 placings of 4 pairs of endings, and has a work of separation of 5.58 J/m² for this one", "GaN(100) is made neutral by a partly filled outer plane, and ends, before relaxing and in 2 cells of its face, in N, Ga₂ at 1.1 Å, N₂ at 2.2 Å", "FeRh ends, before relaxing and in one cell of its face, in Fe, Rh at 1.5 Å, Fe at 3.0 Å", "the potential has no spin, and was given V in place of Fe", "in the search, magnetic FeRh kept its bulk's structure throughout"], "other_endings": [], "bonding": "shortest distance across 1.90 Å (Fe–N, the film's atom first); contacts within 1.17 times their covalent radii and 0.7 Å of both atoms' shortest: Fe–N 9.9 per nm² at 1.90–1.92 Å, Fe–Ga 9.9 per nm² at 2.53–2.69 Å", "magnetism": ["bulk FeRh is ferromagnetic, with 3.4 µB on Fe and 1.1 µB on Rh and 4.4 µB for each formula unit, which came lowest from 4 collinear starts in VASP's r²SCAN before it was relaxed, by 55 meV for each magnetic atom; longer and non-collinear orders weren't tried, and the real crystal's may differ", "in our DFT code's spheres, which differ from VASP's, its magnetic atoms nearest the interface have 2.9 to 3.3 µB on Fe, against 3.3 µB on Fe at the bare face; inside the slab they have 3.4 µB on Fe", "with spins started as in the bulk, the joined cell has 87.4 µB, and its parts 87.1"], "moments_of_the_structures_atoms_bohr_magnetons": [0.0, -0.0, -0.0, -0.0, -0.0, -0.0, -0.0, 0.0, -0.0, -0.0, -0.0, 0.0, 0.0, 0.0, 0.0, 0.0, 0.0, 0.0, 0.0, 0.0, 0.0, 0.0, 0.0, 0.0, 0.0, 0.0, 0.0, -0.0, 0.0, -0.0, -0.0, -0.0, 0.0, -0.0, -0.01, 0.14, 0.0, -0.0, -0.0, -0.0, -0.0, -0.0, -0.0, 0.0, -0.0, -0.0, -0.0, 0.0, 0.0, 0.0, 0.0, 0.0, 0.0, 0.0, 0.0, 0.0, 0.0, 0.0, 0.0, 0.0, 0.0, 0.0, 0.0, -0.0, 0.0, -0.0, -0.0, -0.0, -0.0, -0.01, -0.01, 0.09, 1.13, 3.38, 1.09, 3.37, 1.08, 3.37, 1.0, 3.05, 1.13, 3.38, 1.09, 3.37, 1.07, 3.37, 0.98, 3.34, 1.13, 3.38, 1.09, 3.37, 1.08, 3.37, 1.0, 2.89, 1.13, 3.38, 1.09, 3.37, 1.08, 3.37, 0.88, 2.93, 1.13, 3.38, 1.09, 3.37, 1.07, 3.36, 0.99, 3.06], "structure": {"cell_A": [[0.0, 6.359, 0.0], [-6.359, 0.0, 0.0], [0.0, 0.0, 46.08]], "symbols": "N Ga Ga N N Ga Ga N N Ga Ga N N Ga Ga N N Ga Ga N N Ga Ga N N Ga Ga N N Ga Ga N N Ga Ga N N Ga Ga N N Ga Ga N N Ga Ga N N Ga Ga N N Ga Ga N N Ga Ga N N Ga Ga N N Ga Ga N N Ga Ga N Rh Fe Rh Fe Rh Fe Rh Fe Rh Fe Rh Fe Rh Fe Rh Fe Rh Fe Rh Fe Rh Fe Rh Fe Rh Fe Rh Fe Rh Fe Rh Fe Rh Fe Rh Fe Rh Fe Rh Fe", "substrate_atoms": 72, "positions_from_the_learned_potential_A": [[-0.06, 1.59, 6.79], [-3.17, 3.44, 8.0], [-6.35, 2.92, 8.01], [-4.77, 3.18, 9.11], [-1.59, 3.18, 9.11], [-4.75, 1.59, 10.25], [-4.79, 4.77, 10.24], [-0.0, 1.59, 11.35], [-6.36, 4.77, 11.37], [-3.18, 3.18, 12.49], [-0.0, 3.18, 12.49], [-4.77, 3.18, 13.61], [-1.59, 3.18, 13.61], [-1.59, 4.77, 14.73], [-1.59, 1.59, 14.73], [-0.0, 1.59, 15.86], [-0.0, 4.77, 15.86], [-3.18, 3.18, 16.98], [0.0, 3.18, 16.98], [-4.77, 3.18, 18.11], [-1.59, 3.18, 18.11], [-4.77, 1.59, 19.23], [-4.77, 4.77, 19.23], [0.0, 1.59, 20.35], [0.0, 4.77, 20.35], [-3.18, 3.18, 21.47], [-6.35, 3.18, 21.47], [-4.77, 3.18, 22.61], [-1.59, 3.18, 22.59], [-1.58, 4.77, 23.69], [-1.6, 1.59, 23.69], [-0.01, 1.53, 24.82], [-6.36, 4.75, 24.84], [-0.16, 6.31, 26.03], [-6.3, 3.11, 25.9], [-1.59, 3.17, 27.03], [-3.24, 4.77, 6.79], [-6.35, 0.26, 8.0], [-3.17, 6.1, 8.01], [-1.59, 6.36, 9.11], [-4.77, 0.0, 9.11], [-1.57, 4.77, 10.25], [-1.61, 1.59, 10.24], [-3.18, 4.77, 11.35], [-3.18, 1.59, 11.37], [-0.0, 6.36, 12.49], [-3.18, 6.36, 12.49], [-1.59, 6.36, 13.61], [-4.77, 6.36, 13.61], [-4.77, 1.59, 14.73], [-4.77, 4.77, 14.73], [-3.18, 4.77, 15.86], [-3.18, 1.59, 15.86], [0.0, 0.0, 16.98], [-3.18, 0.0, 16.98], [-1.59, 0.0, 18.11], [-4.77, 0.0, 18.11], [-1.59, 4.77, 19.23], [-1.59, 1.59, 19.23], [-3.18, 4.77, 20.35], [-3.18, 1.59, 20.35], [-0.0, 0.0, 21.46], [-3.18, 6.36, 21.46], [-1.59, 6.36, 22.59], [-4.77, 6.36, 22.58], [-4.77, 1.57, 23.7], [-4.77, 4.79, 23.7], [-3.17, 4.82, 24.82], [-3.18, 1.61, 24.84], [-3.23, 3.24, 25.89], [-3.02, 0.04, 26.03], [-4.77, 0.02, 27.03], [-2.22, 4.48, 39.29], [-4.13, 5.12, 37.72], [-2.22, 4.48, 36.15], [-4.13, 5.12, 34.58], [-2.22, 4.48, 33.01], [-4.13, 5.12, 31.44], [-2.22, 4.48, 29.87], [-4.13, 5.12, 28.3], [-6.03, 5.75, 39.29], [-1.58, 0.03, 37.72], [-6.03, 5.75, 36.15], [-1.58, 0.03, 34.58], [-6.03, 5.75, 33.01], [-1.58, 0.03, 31.44], [-6.03, 5.75, 29.87], [-1.58, 0.03, 28.3], [-0.95, 1.94, 39.29], [-2.86, 2.58, 37.72], [-0.95, 1.94, 36.15], [-2.86, 2.58, 34.58], [-0.95, 1.94, 33.01], [-2.86, 2.58, 31.44], [-0.95, 1.94, 29.87], [-2.86, 2.58, 28.3], [-4.76, 3.21, 39.29], [-0.31, 3.85, 37.72], [-4.76, 3.21, 36.15], [-0.31, 3.85, 34.58], [-4.76, 3.21, 33.01], [-0.31, 3.85, 31.44], [-4.76, 3.21, 29.87], [-0.31, 3.85, 28.3], [-3.49, 0.67, 39.29], [-5.4, 1.3, 37.72], [-3.49, 0.67, 36.15], [-5.4, 1.3, 34.58], [-3.49, 0.67, 33.01], [-5.4, 1.3, 31.44], [-3.49, 0.67, 29.87], [-5.4, 1.3, 28.3]], "relaxed_positions_A": [[-0.06, 1.59, 6.79], [-3.17, 3.44, 8.0], [-6.35, 2.92, 8.01], [-4.77, 3.18, 9.11], [-1.59, 3.18, 9.11], [-4.75, 1.59, 10.25], [-4.79, 4.77, 10.24], [-0.0, 1.59, 11.35], [-6.36, 4.77, 11.37], [-3.18, 3.18, 12.49], [0.0, 3.18, 12.49], [-4.77, 3.18, 13.61], [-1.59, 3.18, 13.61], [-1.59, 4.77, 14.73], [-1.59, 1.59, 14.73], [0.0, 1.59, 15.86], [0.0, 4.77, 15.86], [-3.18, 3.18, 16.98], [0.0, 3.18, 16.98], [-4.77, 3.18, 18.11], [-1.59, 3.18, 18.11], [-4.77, 1.59, 19.23], [-4.77, 4.77, 19.23], [0.0, 1.59, 20.35], [0.0, 4.77, 20.35], [-3.19, 3.18, 21.48], [-6.35, 3.18, 21.48], [-4.77, 3.18, 22.61], [-1.59, 3.18, 22.58], [-1.59, 4.76, 23.71], [-1.59, 1.6, 23.7], [-0.0, 1.54, 24.82], [-6.36, 4.74, 24.84], [-0.14, 6.32, 26.03], [-6.35, 3.12, 25.92], [-1.59, 3.16, 27.01], [-3.24, 4.77, 6.79], [-6.35, 0.26, 8.0], [-3.17, 6.1, 8.01], [-1.59, 6.36, 9.11], [-4.77, 0.0, 9.11], [-1.57, 4.77, 10.25], [-1.61, 1.59, 10.24], [-3.18, 4.77, 11.35], [-3.18, 1.59, 11.37], [0.0, 6.36, 12.49], [-3.18, 6.36, 12.49], [-1.59, 6.36, 13.61], [-4.77, 6.36, 13.61], [-4.77, 1.59, 14.73], [-4.77, 4.77, 14.73], [-3.18, 4.77, 15.86], [-3.18, 1.59, 15.86], [0.0, 0.0, 16.98], [-3.18, 0.0, 16.98], [-1.59, 0.0, 18.11], [-4.77, 0.0, 18.11], [-1.59, 4.77, 19.23], [-1.59, 1.59, 19.23], [-3.18, 4.77, 20.35], [-3.18, 1.59, 20.35], [-0.0, 0.0, 21.47], [-3.18, 6.36, 21.47], [-1.59, 6.36, 22.6], [-4.77, 6.36, 22.59], [-4.77, 1.57, 23.72], [-4.77, 4.79, 23.73], [-3.17, 4.82, 24.83], [-3.17, 1.62, 24.83], [-3.19, 3.23, 25.92], [-3.04, 0.05, 26.03], [-4.77, 0.02, 26.95], [-2.23, 4.49, 39.47], [-4.14, 5.13, 37.9], [-2.23, 4.49, 36.33], [-4.14, 5.13, 34.76], [-2.24, 4.49, 33.16], [-4.15, 5.15, 31.56], [-2.26, 4.53, 30.02], [-4.41, 4.99, 28.23], [-6.05, 5.77, 39.47], [-1.59, 0.04, 37.9], [-6.05, 5.77, 36.33], [-1.59, 0.04, 34.76], [-6.05, 5.76, 33.17], [-1.59, 0.04, 31.58], [-6.07, 5.75, 29.95], [-1.59, 0.08, 28.29], [-0.96, 1.95, 39.47], [-2.87, 2.59, 37.9], [-0.96, 1.95, 36.33], [-2.87, 2.59, 34.76], [-0.95, 1.95, 33.16], [-2.85, 2.58, 31.56], [-0.93, 1.91, 30.04], [-2.85, 2.75, 28.38], [-4.77, 3.22, 39.47], [-0.32, 3.86, 37.9], [-4.77, 3.22, 36.33], [-0.32, 3.86, 34.76], [-4.77, 3.22, 33.15], [-0.33, 3.88, 31.55], [-4.78, 3.22, 30.03], [-0.35, 3.68, 28.38], [-3.5, 0.68, 39.47], [-5.41, 1.31, 37.9], [-3.5, 0.68, 36.33], [-5.41, 1.31, 34.76], [-3.5, 0.68, 33.17], [-5.4, 1.29, 31.56], [-3.48, 0.7, 29.98], [-5.11, 1.44, 28.2]], "largest_force_eV_per_A": 0.063}, "notes_on_the_results": {"warnings": ["The slab of GaN carries a field, by which its levels are put 0.21 eV higher at the interface than in its middle. The values are less sure for that.", "Alone, the slab of GaN has states deep in its gap, as a face that isn't fully reconstructed does. Its bare levels, the dipole and the work may therefore be far from a real surface's, and so may the line-up where the crystals hardly bond.", "Real FeRh is ferromagnetic only above about 370 K, and an antiferromagnet below that (Barton et al., Sci. Rep. 7, 44397)."]}, "run_times": ["structure search with the learned potential PET-MAD and D3 (112 atoms): 253 s on 16 vCPUs (AMD EPYC).", "r²SCAN+rVV10 potentials and edges of a bulk crystal in our DFT code (2 atoms): 6 s on 16 vCPUs (AMD EPYC).", "HSE06 band edges of a bulk crystal in our DFT code (2 atoms): 4 s on 16 vCPUs (AMD EPYC).", "r²SCAN+rVV10 relaxation of a slab in our DFT code, 3 runs (40 to 112 atoms): 59 to 3,273 s each on 16 vCPUs (AMD EPYC, Intel Xeon).", "r²SCAN+rVV10 single point of a slab in our DFT code (112 atoms): 421 s on 60 vCPUs (Intel Xeon).", "r²SCAN+rVV10 single point of a slab in our DFT code, 2 runs (40 to 72 atoms): 57 to 114 s each on 16 vCPUs (AMD EPYC, Intel Xeon)."]}